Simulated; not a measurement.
{"formula": "YPO4", "space_group": "Cmcm", "property": "Bader charges", "method": {"name": "r²SCAN, with Bader's analysis of the density", "program": "our DFT code", "known_error": "In our tests on over 100 crystals, our DFT code's and VASP's mean charges of an element differed by 0.01 e in the median, and by about 0.3 e at most, in perchlorates, where our DFT code's match a calculation with all the electrons."}, "notes": ["A Bader charge is not an oxidation state: in a salt it's usually smaller, and in an alloy it also counts how the atoms share the space.", "Our own script averages the atoms' charges, and gives any maximum of the density on a bond between two like atoms of a non-metal or metalloid to those atoms.", "The remaining notes are on the crystal's structure and ground state.", "The gap in r²SCAN is typically 20 to 30% too narrow, by our tests."], "values": {"mean_charges_e": {"Y": 2.36, "P": 3.88, "O": -1.56}, "mean_basin_volumes_Å3": {"Y": 12.3, "P": 2.7, "O": 14.4}}, "structure": {"cell": {"a": 6.907, "b": 6.091, "c": 6.901}, "sites": [["Y", "4c", 0, 0.1373, 0.25], ["P", "4c", 0, 0.6433, 0.25], ["O", "8f", 0, 0.2011, 0.5741], ["O", "8g", 0.178, 0.4928, 0.25]], "relaxed_in": "r²SCAN", "starting_structure": "a calculated one from the Open Quantum Materials Database"}, "ground_state": {"method": "r²SCAN", "program": "our DFT code", "energy_above_hull_meV_per_atom": 25, "magnetic_order": "none"}, "notes_on_the_results": {"notes": ["The remaining notes are on the crystal's structure and ground state.", "The crystal lies 25 meV per atom above another structure of this formula, a measured one (COD 1530427) in space group I4_1/amd."]}, "run_times": {"this_property": ["Our DFT code, r²SCAN single point with Bader charges (12 atoms, 256 k-points): 19 s on 4 vCPUs (AMD EPYC)."]}}